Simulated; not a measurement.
{"molecule": "AlF3(SMe2)", "what": "The cross section and rate for the ionisation of (dimethyl sulfide)trifluoroaluminium by electrons, with its polarisability, in the gas", "formula": "C2H6AlF3S", "ligands": {"SMe2": "dimethyl sulfide"}, "about": "Each species is calculated as one molecule in vacuum, in its lowest form found. Molecules are chosen to fill series, and some have never been made.", "series": ["The ions of MF3(SMe2), in the gas", "The ions of Al(SMe2)X3, in the gas", "The ions of AlF3L (L neutral), in the gas"], "method": {"structure": "The lowest form found of the neutral, a singlet, from starts that the learned potential OrbMol-v2 proposed. It was relaxed in ωB97X-D3(BJ), in PySCF.", "cross_section": "The binary-encounter-Bethe (BEB) model of Kim and Rudd (Phys. Rev. A 50, 3954), a formula with no fitted constant, on the binding and kinetic energies of Hartree–Fock orbitals from PySCF 2.15.1. Those are in def2-TZVP. The level with the largest share (94%) of the orbital that ωB97X-D3(BJ)'s ion lacks is moved to ωB97M-V's vertical ionisation energy, as is any that lies above that, and the others keep Hartree–Fock's energies, which are often too deep. The rates depend strongly on those levels, so they're rougher than the peak. It's the total over all the ions that a collision gives, but leaves out excitation followed by autoionisation. Orbitals of like energies are listed together. Atoms beyond Ne have that basis uncontracted, and SBKJC core potentials, after Huo and Kim (Chem. Phys. Lett. 319, 576). Ionisation from those cores is left out.", "on_G₀W₀'s_levels": "The same sum, on ωB97X-D3(BJ)'s orbitals in that basis, with their binding energies from PySCF's G₀W₀ (density-fitted, by analytic continuation), and with no level moved. Each estimates a band of the photoelectron spectrum, without spin–orbit coupling, though beyond about 20 eV a real band often breaks up into satellites. Levels that DFT puts deeper than 40 eV only keep DFT's energies, and are marked so. A level's make-up is Löwdin's, in the free atoms' orbitals.", "dipole_and_polarisability": "ωB97M-V without its VV10 term, in PySCF, with all electrons in x2c-TZVPPall and diffuse functions. The polarisability is the electronic part alone, from the dipole in small static fields."}, "checks_against_measurements": ["On 13 measured peak cross sections of main-group molecules (etchants, CO2 and halides of Si, Ga, Ge and Sn), BEB on Hartree–Fock's levels is off by a mean of 1.54 Å² (20.6%), and it misses the limits that were set beforehand (20% in values, 50% in their differences, and 85% of those with the right sign). Its mean signed error is -9.8%, and its largest is 3.71 Å². Its differences between related molecules are 38% off, and 10 of the 11 that are clearly not zero have the right sign. On those 13, BEB on G₀W₀'s levels is off by 22.7%, and misses the limits too. On 7 more (alcohols, oxides of nitrogen and C2H2), which are too few to judge, the two are off by 12.5% and 20.6%, or 16.1% and 19.5% with a rough value for SiMe4.", "The rates, and the cross sections away from the peak, aren't checked.", "On 240 measured photoelectron bands up to 20 eV, of 50 small closed-shell molecules with no metal (matched in order), G₀W₀ is off by a mean of 0.24 eV (1.6%) and at most 1.0 eV, which passes the limit of 3% that was set beforehand. On 58 measured first bands of closed shells, many with heavy atoms, G₀W₀ is off by a mean of 0.15 eV (1.3%) and at most 0.5 eV, which passes the limit of 3% that was set beforehand. Radicals' aren't checked.", "On 16 measured polarisabilities (of hydrides, halides, three metallocenes and OsO4), ωB97M-V is off by a mean of 0.31 Å³ (3.6%), which passes the limit of 6% that was set beforehand, as do its trends. It had no case like this one, so this counts as unchecked."], "vertical_ionisation_energy_eV": {"ωB97M-V": 11.04, "PBE0-D3(BJ)": 10.87, "r²SCAN-D4": 10.63, "B2GP-PLYP-D3(BJ)": 11.08, "CCSD(T)": 11.22}, "Hartree–Fock_orbitals_[binding_eV,kinetic_eV,electrons]": [[11.9, 25.5, 2, "moved to the ionisation energy"], [13.7, 29.0, 2], [15.0, 29.7, 2], [15.9, 84.0, 2], [16.2, 76.5, 4], [16.4, 57.6, 2], [16.5, 79.7, 2], [16.6, 68.5, 2], [16.8, 56.6, 2], [17.1, 33.3, 2], [17.5, 74.6, 4], [17.7, 30.5, 2], [18.1, 39.9, 2], [18.9, 61.4, 2], [23.6, 25.9, 2], [27.2, 34.0, 2], [30.8, 21.2, 2], [41.3, 103.9, 6], [307.4, 435.9, 4], [713.8, 1013.4, 6]], "BEB_cross_section_Å²": {"12 eV": 0.113, "15 eV": 0.553, "20 eV": 2.58, "30 eV": 6.87, "50 eV": 11.1, "70 eV": 12.5, "100 eV": 12.8, "200 eV": 10.9, "500 eV": 6.76, "1000 eV": 4.2}, "its_peak": {"eV": 92, "Å²": 12.8}, "BEB_rate_coefficient_for_Maxwellian_electrons_m³_per_s": {"kT = 2 eV": {"value": 9.6e-17, "with_the_methods'_highest_and_lowest_ionisation_energies": [8.8e-17, 1.2e-16]}, "kT = 3 eV": {"value": 1.1e-15, "with_the_methods'_highest_and_lowest_ionisation_energies": [1e-15, 1.2e-15]}, "kT = 5 eV": {"value": 9.6e-15, "with_the_methods'_highest_and_lowest_ionisation_energies": [9.4e-15, 1e-14]}, "kT = 10 eV": {"value": 6.5e-14, "with_the_methods'_highest_and_lowest_ionisation_energies": [6.5e-14, 6.7e-14]}}, "on_G₀W₀'s_levels": {"G₀W₀_levels_[binding_eV,kinetic_eV,electrons,make-up]": [[11.4, 29.6, 2, "72% S 3p"], [13.1, 39.5, 2, "40% S 3p, 22% F 2p"], [13.9, 87.0, 2, "99% F 2p"], [14.3, 32.0, 2, "54% C 2p, 22% H 1s"], [14.3, 80.9, 4, "94% F 2p"], [14.6, 80.9, 4, "96% F 2p"], [14.9, 64.9, 2, "71% F 2p"], [15.6, 76.8, 4, "90% F 2p"], [15.8, 30.2, 2, "57% C 2p, 33% H 1s"], [16.1, 27.2, 2, "53% C 2p, 23% H 1s"], [16.6, 64.6, 2, "72% F 2p"], [16.7, 25.2, 2, "55% C 2p, 27% H 1s"], [17.1, 29.1, 2, "41% C 2p"], [21.2, 27.1, 2, "27% S 3s, 26% H 1s"], [24.2, 34.9, 2, "53% C 2s, 34% H 1s"], [26.6, 21.0, 2, "39% S 3s, 29% C 2s"], [35.6, 104.6, 6, "89% F 2s"], [281.3, 435.5, 4, "99% C 1s", "DFT's"], [672.2, 1012.9, 6, "100% F 1s", "DFT's"]], "BEB_cross_section_Å²": {"12 eV": 0.0628, "15 eV": 0.626, "20 eV": 3.49, "30 eV": 8.4, "50 eV": 13.0, "70 eV": 14.4, "100 eV": 14.6, "200 eV": 12.3, "500 eV": 7.56, "1000 eV": 4.67}, "its_peak": {"eV": 88, "Å²": 14.7}, "BEB_rate_coefficient_for_Maxwellian_electrons_m³_per_s": {"kT = 2 eV": 1.1e-16, "kT = 3 eV": 1.3e-15, "kT = 5 eV": 1.2e-14, "kT = 10 eV": 8e-14}, "agreement": "Its first level, at 11.37 eV, is 3% above ωB97M-V's vertical ionisation energy. Its peak is 14% above that on Hartree–Fock's levels, and its rate at kT = 3 eV is 24% above theirs."}, "in_ωB97M-V": {"dipole_moment_D": 6.0, "mean_polarisability_Å³": 9.96}, "atoms_in_ωB97X-D3(BJ)_Å": "Al 0.000 0.000 0.000; F 0.585 1.360 -0.771; F -1.516 -0.489 -0.467; F 0.454 -0.170 1.588; C 1.057 -1.182 -2.755; S 1.360 -1.633 -1.042; C 2.956 -0.861 -0.742; H 1.137 -0.094 -2.878; H 0.034 -1.506 -2.991; H 1.771 -1.707 -3.404; H 3.731 -1.379 -1.323; H 3.162 -0.969 0.332; H 2.912 0.205 -1.002", "run_times": ["ωB97X-D3(BJ) relaxations of a neutral species, with its vibrations, and its single points in four functionals and with spin–orbit coupling, and its ions at that structure, its Hartree–Fock orbitals and its dipole in small fields, in PySCF (13 atoms): 432 s on 8 vCPUs (AMD EPYC).", "ωB97X-D3(BJ) single points of a neutral and its cation, with the neutral's Hartree–Fock orbitals and G0W0 levels, in PySCF (13 atoms): 101 s on 4 vCPUs (Intel Xeon)."]}